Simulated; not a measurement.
{"kind": "the pinning of a ferroelectric domain wall by a point defect", "material": "AlN", "phase": "wurtzite (P6₃mc), whose non-polar parent has flat hexagonal layers. That phase is assumed, and needn't be the stable one, nor switch in practice", "condition": "on its own relaxed lattice", "wall": "180° wall on (10-10), the zigzag inversion boundary IDB*", "defect": "Ba in place of Al, with a charge of −1", "site": "at (0.333, 0.667, 0) of the non-polar parent's cell", "method": "Plane-wave PAW DFT at 0 K, with no applied field and no zero-point energy, in our DFT code, whose builds are named with the runs below. The main method is r²SCAN+rVV10, on whose forces the structures were relaxed. The periodic cell has 216 sites and two walls, and is 24 Å long. Its vectors are held at the clean cell's, midway through a step. The defect repeats every 9.3 Å along the wall, one to 93 Å², and every energy is for that area. A uniform background balances its charge, with no correction. Its images make a charged sheet, whose field can attract a wall that is more polarisable than a domain. One wall was put at 4 places, 2.7 Å apart. At each, the defect began on its own site, wherever the switching had carried that, and its diffusion wasn't searched. Deep in a domain the defect lies 7.2 Å or more from either wall. Each time DFT relaxed it, the learned potential PET-MAD then relaxed 11 shaken copies, and DFT tried the lowest other forms that it found, and those from the wall's other places, if any. A wall's stated distance leaves out any slide or lean of under a fifth of a step. At its lowest place, the host's moves and any empty site count from a clean cell whose wall lies only about there, which can shift them by 0.1 Å or more. A climbing elastic band joins each place to the next. It began on the clean wall's path, and on another too where PET-MAD found a lower one from other orders of the moving rows. The wall was held flat, so that all the rows of atoms in one plane reverse together, and PET-MAD proposed the band's steps. A wall that moves row by row meets lower barriers. The values in r²SCAN, PBEsol, LDA and HSE06 are single points on the main method's structures, stretched to each one's own lattice, which tend to agree better than separate relaxations would. Our DFT code's energies are on a shifted 2×2×1 k-mesh, at a cutoff of 540 eV (510 in HSE06). Its search for lower electronic states was on for each of those points, which were closed shells, without spin.", "numerical_checks": "For 55 cases in AlN, GaN and ZnO, a cell of 1.5 or 2 times the area, with longer columns, changed 54 bindings by 0.012 eV on average (7% of their mean size, and 0.15 eV at most, though some under 0.04 eV rose by half or more), and one by 0.22 eV, or 46% (GaN's N vacancy with a charge of +3, which took another form in the wider cell). But the barrier through the defect, less the clean wall's, fell in 46 of the 47 that have one, on average by about 100% of its mean size, and in nine enough to change its sign. For three defects in PbTiO₃, at 2.25 times the area, those two changes were 27% and 87%. For six at HfO₂'s Pbca wall, at twice the area, they were 7% and 104%, and for a charged vacancy the second changed sign. At another of HfO₂'s (010) walls three bindings fell by 8 to 38%, most for a charged vacancy that had held the wall partway through a step. So barriers, and such bindings, hold only for the cell that is named. Other walls of fluorites, and the niobates, hadn't been compared so. In 16 cases VASP's bindings on the same structures differed by 4% on average. Three times as many shaken copies changed none of 15 defects in AlN, HfO₂ and PbTiO₃ by over 1 meV, but shakes can miss a lower form altogether. Only fluorites can have had such starts, and the method says if they did. ", "series": ["The 180° wall on (10-10), the zigzag inversion boundary IDB*, in AlN, on its own relaxed lattice, with a defect at (0.333, 0.667, 0) of the non-polar parent's cell, in a supercell of 216 sites, changing the defect"], "lab_check": "No measured barrier or binding energy was found, nor any directly measured wall energy, so those are unchecked. The main method met five of six marks on walls' structure and gap, which were set beforehand. At GaN's (10-10) wall one domain's Ga layers lie 7.5 pm along c from the other's N layers, against a measured 8 ± 1 (7% less), and the wall expands by 4.7 pm, against 0 ± 4, which is the miss (1.7% of the planes' spacing; Labat et al., doi:10.1021/acsnano.5b03857). That plane is lower than (11-20), as is seen. The gap there is unchanged within 0.4%, where luminescence suggests a fall of 0.55% (arXiv:1607.04036). That met its mark only barely, so small changes of a gap shouldn't be trusted. In GaN with 31% Sc, the steps between facing columns are 2% larger for the metals, and 15% smaller for N, than those imaged in a film that its authors modelled at that share (arXiv:2312.08645).", "doubts": ["Some of these results are doubtful; see the notes after them."], "frame": "The wall lies in the xy plane, with the domain A above it and B below, and a step moves it upwards, so that B grows. From the non-polar parent, A's cations are shifted against its anions towards +x, and B's towards −x, and at a 90° wall both towards +z as well. A row is a line of atoms along x.", "meanings": "The binding energy is how far the lowest of the wall's places lies below the defect deep in the domain that it prefers. It's about zero or negative for a defect that repels the wall. The highest climb is the largest rise from any place to a later one as the wall passes, where steps beyond those calculated are taken to have the clean barrier.", "binding_energy_eV": {"r²SCAN+rVV10": 0.117, "r²SCAN": 0.118, "PBEsol": 0.094, "LDA": 0.097, "HSE06": 0.108}, "energy_deep_in_B_less_that_deep_in_A_eV": {"r²SCAN+rVV10": 0.0, "r²SCAN": 0.0, "PBEsol": 0.0, "LDA": 0.0, "HSE06": 0.0}, "clean_wall's_barrier_eV": {"r²SCAN+rVV10": 3.109, "r²SCAN": 3.11, "PBEsol": 2.868, "LDA": 2.976, "HSE06": 3.071}, "barrier_of_the_step_through_the_defect_upwards_and_downwards_eV": {"r²SCAN+rVV10": [4.021, 3.919], "r²SCAN": [4.032, 3.942], "PBEsol": [3.67, 3.543], "LDA": [3.791, 3.664], "HSE06": [3.973, 3.864]}, "highest_climb_to_pass_the_defect_upwards_and_downwards_eV": {"r²SCAN+rVV10": [4.294, 4.178], "r²SCAN": [4.316, 4.197], "PBEsol": [3.862, 3.769], "LDA": [3.995, 3.898], "HSE06": [4.218, 4.109]}, "agreement": "The methods agree on the sign of the defect's binding energy to the wall, and span 20% of the largest value. The methods agree on the sign of the barrier of the step through the defect, as the mean of its two directions, less the clean wall's, and span 16% of the largest value. The methods agree on the sign of the highest climb to pass the defect, in the harder direction, less the clean wall's barrier, and span 17% of the largest value.", "as_the_wall_passes": {"states": ["defect deep in A", "wall 3.6 Å below the defect", "top of band 1", "wall 0.9 Å below the defect", "top of band 2", "wall 1.8 Å above the defect", "top of band 3", "wall 4.5 Å above the defect", "defect deep in B"], "energies_eV": {"r²SCAN+rVV10": [0.0, -0.117, 3.443, 0.157, 4.178, 0.259, 3.13, 0.009, 0.0], "r²SCAN": [0.0, -0.118, 3.442, 0.166, 4.197, 0.256, 3.13, 0.011, 0.0], "PBEsol": [0.0, -0.094, 3.163, 0.099, 3.769, 0.226, 2.895, 0.006, 0.0], "LDA": [0.0, -0.097, 3.275, 0.107, 3.898, 0.234, 3.003, 0.007, 0.0], "HSE06": [0.0, -0.108, 3.398, 0.137, 4.109, 0.246, 3.095, 0.009, 0.0]}}, "in_r²SCAN+rVV10": {"clean_wall_energy_mJ_per_m2": 257, "single_domain": {"lattice_Å": {"a": 3.104, "c": 4.973}, "change_of_polarisation_as_the_wall_passes_by_Berry_phases_µC_per_cm2": 269.7}, "deep_in_A": {"Ba in place of Al": {"distances_to_the_nearest_counter_ions_Å": [2.38, 2.38, 2.4, 2.49, 3.2], "Bader_charge": 1.26}, "furthest_move_of_a_host_atom": "N, by 0.71 Å"}, "deep_in_B": {"Ba in place of Al": {"distances_to_the_nearest_counter_ions_Å": [2.38, 2.38, 2.4, 2.49, 3.2], "Bader_charge": 1.26}, "furthest_move_of_a_host_atom": "N, by 0.71 Å"}, "at_the_lowest_of_the_wall's_places": {"Ba in place of Al": {"distances_to_the_nearest_counter_ions_Å": [2.39, 2.39, 2.43, 2.49, 3.19], "Bader_charge": 1.26}, "furthest_move_of_a_host_atom": "N, by 0.69 Å"}}, "from_the_last_filled_level_to_the_first_empty_one_on_the_k-mesh_deep_in_A_deep_in_B_and_at_the_lowest_place_eV": {"about": "The charged sheet bends the bands across this cell, which can narrow these by 1 eV or more, and in a squat cell its images can widen them. So they're neither the crystal's gap nor a lone defect's level.", "r²SCAN+rVV10": [4.1, 4.1, 4.15], "HSE06": [4.88, 4.88, 4.93], "with_the_walls_and_no_defect": {"r²SCAN+rVV10": 5.5, "HSE06": 6.26}}, "structure_in_r²SCAN+rVV10": {"about": "The atoms within 3.9 Å of the defect at the lowest of the wall's places, in Å from it.", "atoms": ["Ba 0.000 0.000 0.000", "N -0.885 -1.859 1.206", "N -0.885 1.859 1.206", "N -0.931 0.000 -2.241", "N 2.485 0.000 0.082", "Al 2.527 0.000 -1.785", "Al -0.174 1.567 -2.704", "Al -0.174 -1.568 -2.704", "Al -0.141 -3.133 0.138", "Al -0.141 3.132 0.138", "Al 2.527 -1.596 1.021", "Al 2.527 1.596 1.021", "N -3.192 0.000 0.073", "Al -2.704 0.000 -1.795", "Al -0.144 -1.611 2.842", "Al -0.144 1.611 2.842", "Al -2.693 -1.589 1.021", "Al -2.693 1.589 1.021", "N 1.779 1.531 -2.587", "N 1.779 -1.532 -2.587", "N 1.776 -3.076 0.102", "N 1.776 3.076 0.102", "N -0.701 3.085 -1.704", "N -0.701 -3.085 -1.704", "N 1.780 -1.555 2.774", "N 1.780 1.556 2.774", "N -0.689 0.000 3.704"]}, "notes_on_the_results": {"doubts": ["The lowest place is at an end of the range, so a deeper one may lie beyond it."]}, "run_times": ["r²SCAN+rVV10 relaxation of the unit cell in our DFT code, with starts or steps proposed by the learned potential PET-MAD, and its Berry phases (4 atoms): 26 s on 8 vCPUs (AMD EPYC).", "r²SCAN+rVV10 relaxations and elastic bands of a clean wall in our DFT code, with starts or steps proposed by the learned potential PET-MAD (36 atoms): 259 s on 8 vCPUs (AMD EPYC).", "r²SCAN+rVV10 single points in our DFT code, with a search for lower electronic states, 2 runs (36 to 216 atoms): 39 to 346 s each on 8 vCPUs (AMD EPYC).", "r²SCAN+rVV10 relaxations and elastic bands of the clean wall in the defect's cell, in our DFT code, with starts or steps proposed by the learned potential PET-MAD (216 atoms): 1,138 s on 16 vCPUs (AMD EPYC).", "r²SCAN+rVV10 relaxations of the defect with the wall at one place, in our DFT code, with starts or steps proposed by the learned potential PET-MAD, 6 runs (216 atoms): 158 to 760 s each on 16 vCPUs (AMD EPYC, Intel Xeon).", "r²SCAN+rVV10 relaxations in our DFT code, where the defect's forms at the wall's places differed, from each other's (216 atoms): 500 s on 16 vCPUs (AMD EPYC 9755).", "r²SCAN+rVV10 elastic bands of one step of the wall, in our DFT code, with starts or steps proposed by the learned potential PET-MAD, 3 runs (216 atoms): 1,205 to 7,111 s each on 16 vCPUs (AMD EPYC, Intel Xeon).", "r²SCAN relaxation of the unit cell in our DFT code, with starts or steps proposed by the learned potential PET-MAD, and its Berry phases (4 atoms): 22 s on 8 vCPUs (AMD EPYC).", "r²SCAN single points in our DFT code, with a search for lower electronic states (216 atoms): 166 s on 8 vCPUs (AMD EPYC).", "PBEsol relaxation of the unit cell in our DFT code, with starts or steps proposed by the learned potential PET-MAD, and its Berry phases (4 atoms): 20 s on 8 vCPUs (AMD EPYC).", "PBEsol single points in our DFT code, with a search for lower electronic states (216 atoms): 149 s on 8 vCPUs (AMD EPYC).", "LDA relaxation of the unit cell in our DFT code, with starts or steps proposed by the learned potential PET-MAD, and its Berry phases (4 atoms): 17 s on 8 vCPUs (AMD EPYC).", "LDA single points in our DFT code, with a search for lower electronic states (216 atoms): 111 s on 8 vCPUs (AMD EPYC).", "HSE06 relaxation of the unit cell in our DFT code, with starts or steps proposed by the learned potential PET-MAD (4 atoms): 19 s on 8 vCPUs (AMD EPYC).", "HSE06 single points in our DFT code, with a search for lower electronic states (216 atoms): 57 s on one H200.", "r²SCAN+rVV10 single points in our DFT code, with a search for lower electronic states (216 atoms): 413 s on 16 vCPUs (Intel Xeon).", "r²SCAN single points in our DFT code, with a search for lower electronic states (216 atoms): 190 s on 16 vCPUs (AMD EPYC).", "PBEsol single points in our DFT code, with a search for lower electronic states (216 atoms): 379 s on 16 vCPUs (Intel Xeon).", "LDA single points in our DFT code, with a search for lower electronic states (216 atoms): 324 s on 16 vCPUs (Intel Xeon).", "HSE06 single points in our DFT code, with a search for lower electronic states (216 atoms): 99 s on one H100."]}